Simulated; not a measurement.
{"formula": "Cs2Hg3S4", "space_group": "Ibam", "property": "the gap in a hybrid made for molecules, with unscreened exchange at long range", "method": {"name": "a long-range corrected hybrid, starting from the crystal as relaxed in r²SCAN+rVV10", "program": "dft", "settings": {"hybrid": "LC-wPBE"}, "run_in": "LC-ωPBE", "as_run": ["The DFT code calculated the crystal as relaxed in r²SCAN+rVV10, with no atom moved, in LC-ωPBE, which has no exact exchange at short range and 100% at long range, on PBE."], "in_general": "CAM-B3LYP (Yanai et al., 2004) and LC-ωPBE (Vydrov and Scuseria, 2006) lack a crystal's screening. Spin–orbit coupling and zero-point motion are left out. Allowing for those, in our tests CAM-B3LYP's gaps were 1 to 3 eV too wide in semiconductors and main-group oxides, and LC-ωPBE's 4 to 5, reaching 5 and 7 with partly filled d shells. CAM-B3LYP was within about 1 eV in alkali halides and alkaline-earth fluorides. The DFT code gives the levels and the moments. Our own scripts find the band edges, taking levels between the k-mesh's points from a like hybrid of shorter range."}, "notes": ["The DFT code calculated the crystal as relaxed in r²SCAN+rVV10, with no atom moved, in LC-ωPBE, which has no exact exchange at short range and 100% at long range, on PBE."], "structure": {"cell": {"a": 6.252, "b": 11.627, "c": 14.379}, "sites": [["Cs", "8j", 0.2407, 0.3799, 0], ["Hg", "4a", 0, 0, 0.25], ["Hg", "8g", 0, 0.3431, 0.25], ["S", "16k", 0.2215, 0.1326, 0.1414]], "relaxed_in": "r²SCAN+rVV10", "starting_structure": "a measured one from the Crystallography Open Database"}, "values": {"band_gap_by_LC-ωPBE_in_eV": 7.88}, "notes_on_the_results": {"notes": ["Band gap (LC-ωPBE): 7.88 eV, direct, at Γ. The valence bands are as high at a point near k = (0.2, 0, 0), to within 0.01 eV. r²SCAN+rVV10's own gap is 2.26 eV, and direct. Here k is in the reciprocal axes of the conventional cell."]}, "run_times": {"this_calculation": ["LC-ωPBE single point (18 atoms, 24 k-points): 71 s on 32 vCPUs (AMD EPYC).", "The DFT code, double-range-separated hybrid single point with band energies (18 atoms, 24 k-points, bands at 3 k-points): 68 s on 32 vCPUs (AMD EPYC).", "Together these used 74 vCPU-minutes."]}}